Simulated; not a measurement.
{"formula": "Ge(SO3)2", "space_group": "P2_1/c", "property": "Seebeck coefficient against doping and temperature", "of": {"carriers": "holes"}, "method": {"name": "Boltzmann equation at a constant relaxation time, on HSE06's bands with spin–orbit coupling, as our own script fitted them to its levels and r²SCAN's", "program": "The DFT code and BoltzTraP2 26.3.1", "known_error": "In our only tests with gaps over 1 eV in r²SCAN, on three oxides and TiCoSb, whose gaps reach 2.2 eV, it fell short of all 14 measured coefficients, typically by a third."}, "notes": ["BoltzTraP2 interpolated the bands from 226 k-points that symmetry leaves distinct, and misses further points near the edges by about 1 meV.", "Each mass is that of one parabolic band with as many holes and the same conductivity or Seebeck coefficient.", "The values without an axis are for grains of all orientations side by side. In so low a symmetry the axes are the conductivity's principal ones, which are found anew at each doping and temperature.", "While one sign of carrier conducts, the coefficient depends on how the relaxation time changes with energy, and not on its length. The second set of values has scattering in proportion to the density of states, which in doped crystals missed measurements by more, nearly always falling short, and sometimes had the wrong sign.", "Doping only moves the Fermi level in the static crystal's bands, which is crude at 10²¹ per cm³. Phonon drag and polarons are left out, and whether the crystal can be so doped or so heated isn't calculated.", "The remaining notes are on the crystal's structure and ground state.", "The gap in r²SCAN is typically 20 to 30% too narrow, by our tests."], "caution": "Some of these results are doubtful; see the notes after them.", "values": {"net_doping_per_cm3": [1e+18, 1e+19, 1e+20, 1e+21], "seebeck_coefficient_microvolt_per_K": {"300 K": [814, 615, 417, 220], "600 K": [868, 670, 471, 272], "900 K": [892, 694, 495, 296]}, "seebeck_coefficient_with_scattering_by_density_of_states_microvolt_per_K": {"300 K": [804, 606, 408, 213], "600 K": [879, 680, 482, 286], "900 K": [912, 714, 515, 317]}, "seebeck_coefficient_by_axis_microvolt_per_K": {"best conducting": {"300 K": [791, 593, 394, 195], "600 K": [845, 647, 448, 250], "900 K": [875, 677, 478, 280]}, "second": {"300 K": [848, 649, 451, 252], "600 K": [883, 684, 486, 285], "900 K": [896, 697, 498, 298]}, "third": {"300 K": [834, 636, 438, 245], "600 K": [908, 710, 512, 313], "900 K": [935, 736, 538, 338]}}, "conductivity_over_relaxation_time_1e18_per_ohm_m_s": {"300 K": [0.0032, 0.032, 0.32, 3.1], "600 K": [0.0026, 0.026, 0.26, 2.6], "900 K": [0.0023, 0.023, 0.23, 2.3]}, "conductivity_over_relaxation_time_by_axis_1e18_per_ohm_m_s": {"best conducting": {"300 K": [0.0055, 0.055, 0.55, 5.1], "600 K": [0.0038, 0.038, 0.38, 3.6], "900 K": [0.003, 0.03, 0.3, 2.9]}, "second": {"300 K": [0.0031, 0.031, 0.31, 3.2], "600 K": [0.0032, 0.032, 0.32, 3.2], "900 K": [0.0029, 0.029, 0.29, 2.9]}, "third": {"300 K": [0.00088, 0.0088, 0.088, 0.86], "600 K": [0.00094, 0.0094, 0.094, 0.95], "900 K": [0.001, 0.01, 0.1, 1.0]}}, "fermi_level_below_the_valence_band_top_eV": {"300 K": [-0.19, -0.14, -0.08, -0.01], "600 K": [-0.43, -0.31, -0.19, -0.07], "900 K": [-0.68, -0.5, -0.32, -0.13]}, "conductivity_mass_in_electron_masses": {"300 K": [8.9, 8.9, 8.9, 9.2], "600 K": [11, 11, 11, 11], "900 K": [12, 12, 12, 12]}, "seebeck_mass_in_electron_masses": {"300 K": [12, 12, 12, 11], "600 K": [9.1, 9.1, 9.1, 8.8], "900 K": [7.3, 7.3, 7.3, 7.1]}, "highest_power_factor_over_relaxation_time_1e10_W_per_m_K2_s": {"300 K": 15, "600 K": 19, "900 K": 20}, "doping_at_that_power_factor_per_cm3": {"300 K": 1e+21, "600 K": 1e+21, "900 K": 1e+21}, "seebeck_coefficient_at_that_power_factor_microvolt_per_K": {"300 K": 220, "600 K": 272, "900 K": 296}, "gap_of_these_bands_eV": 5.07}, "structure": {"cell": {"a": 4.907, "b": 6.643, "c": 8.67, "beta": 123.88}, "sites": [["Ge", "2a", 0, 0, 0], ["S", "4e", 0.32, 0.1866, 0.8086], ["O", "4e", 0.206, 0.0934, 0.2457], ["O", "4e", 0.2771, 0.1717, 0.9733], ["O", "4e", 0.3035, 0.7152, 0.5857]], "relaxed_in": "r²SCAN", "starting_structure": "a guess, made by putting other elements into another crystal's structure, and relaxing or resizing it with learned potentials"}, "ground_state": {"method": "r²SCAN", "program": "dft", "energy_above_hull_meV_per_atom": 32, "magnetic_order": "none"}, "notes_on_the_results": {"notes": ["The holes are so heavy that they may hop rather than move in bands, which the calculation assumes.", "The bands are r²SCAN's, corrected by a fit to HSE06's own levels at 40 k-points. Near the edges the fit misses a point that is left out of it by about 2 meV, on average.", "The bands have a gap of 5.07 eV, against a gap of 3.97 eV in r²SCAN with spin–orbit coupling.", "Within 0.3 eV of their top, the valence bands have maxima at a point near k = (0.22, 0.17, −0.12) (one valley), at the zone-boundary point k = (0, 0.5, 0) (one valley, 0.04 eV lower), at the zone-boundary point k = (0.5, 0, −0.5) (one valley, 0.06 eV lower), at the zone-boundary point k = (0, 0, 0.5) (one valley, 0.07 eV lower) and further off at other points. Here k is in the reciprocal axes of the conventional cell. Valleys with a barrier of under 15 meV between them count as one.", "The highest power factor is sought among the dopings of 10¹⁷ to 10²¹ per cm³ that give the coefficient the carriers' own sign, and leave the Fermi level within 0.5 eV of the gap. At 300, 600 and 900 K it is still rising at one of those limits."]}, "run_times": {"this_property": ["r²SCAN+SOC single point with band energies, 6 runs (18 atoms, 48 k-points): from 9 s (bands at 10 k-points) to 25 s (bands at 53 k-points) on 16 vCPUs, summing to 1.8 min.", "Gaussian-process model of a hybrid's correction to the bands, 3 runs: 1 to 2 s each on 4 vCPUs (Intel Xeon), summing to 4 s.", "HSE06+SOC single point with band energies, 2 runs (18 atoms, 16 k-points, light settings): 77 s (bands at 18 k-points) and 2.2 min (bands at 12 k-points) on 16 vCPUs.", "BoltzTraP2, band interpolation and Boltzmann transport (18 atoms, 10 bands, 226 irreducible k-points): 4 s on 4 vCPUs (Intel Xeon).", "BoltzTraP2, band interpolation and search for valleys (18 atoms, 10 bands, 226 irreducible k-points): 3 s on 4 vCPUs (Intel Xeon).", "Together these used 86 vCPU-minutes."]}}